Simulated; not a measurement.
{"material": "amorphous Si₈₈Ge₇B₅ oxide", "family": "silicate glasses and oxynitrides", "design": {"base": "Si", "second": "B", "second_percent": 5, "third": "Ge", "third_percent": 7, "fourth": null, "fourth_percent": 0, "nitrogen": 0}, "nominal_atomic_percent": {"B": 1.68, "Ge": 2.35, "O": 66.39, "Si": 29.58}, "method": "One cell of this glass, which learned potentials quenched from the melt and DFT then relaxed. One cell's values scatter about the glass's. Springs kept the hot anions from pairing. So fast a quench leaves more disorder than a real glass has, and the composition may really crystallise or unmix. VASP then calculated the cells in r²SCAN+rVV10 at one k-point, without spin. A cell counts as relaxed if no force is over 0.15 eV/Å. A learned potential proposes how the ions follow a strain or a field, and directions in which it slides are pinned. That can leave one cell's modulus a fifth too high. The moduli are Voigt's averages, an upper bound. Neighbours are counted within 1.32 times the cation's usual distance to its three nearest anions, and their means are over the cations. The mean bond length averages each kind of bond's median. The formation energy is from the elements' crystals and molecules, whose runs had their own cutoff and k-meshes, with no correction. The electrons' responses are plain r²SCAN's. The spectrum is of independent electrons on a finer mesh, with the empty bands raised by HSE06's shift. Tauc's line is fitted where α is 30,000 to 200,000 per cm, and no gap is given where it ends well below the cells' lowest transitions. The index is at 633 nm, from ε∞ in a finite field, with that spectrum's dispersion.", "check_against_measurements": {"summary": "Against measurements on dense films and bulk glasses of oxides and oxynitrides, this method's mean error, and its root-mean-square error in a change, were: density 1% low and 5% (45 cases); Young's modulus 18% low and 21% (29 cases); index 1% high and 3% (34 cases); dielectric constant κ 3% low and 37% (76 cases); Tauc gap 13% low and 23% (31 cases, and 1 with no value). Over amorphous materials of all sorts, they were 1% high and 2% for 50 bond lengths, and 1% high and 13% for 53 coordination numbers. No formation energy or thermal conductivity was compared.", "properties": {"density": {"bar": "met", "least_change_taken_as_resolved": "12%"}, "Young's modulus": {"bar": "missed, with an error in a change of 21% (23% among films), against a bar of 11% and 64% for predicting no change", "least_change_taken_as_resolved": "26%"}, "refractive index": {"bar": "missed, with an error in a change of 4.1% among films, against a bar of 3.5% and 19% for predicting no change", "least_change_taken_as_resolved": "7%"}, "dielectric constant κ": {"bar": "missed, with an error in a change of 37% (45% among films), against a bar of 15% and 90% for predicting no change", "least_change_taken_as_resolved": "57%"}, "Tauc gap": {"bar": "missed, with an error in a change of 23%, against a bar of 9% and 39% for predicting no change", "least_change_taken_as_resolved": "26%"}, "mean bond length": {"bar": "missed, with an error in a change of 2.7% among films, against a bar of 2% and 22% for predicting no change", "least_change_taken_as_resolved": "4%"}, "mean coordination number": {"bar": "missed, with an error in a change of 13% (15% among films), against a bar of 10% and 69% for predicting no change", "least_change_taken_as_resolved": "17%"}}}, "atoms_in_the_cell": {"B": 2, "Ge": 2, "O": 67, "Si": 30}, "density_g_per_cm3": 2.41, "youngs_modulus_gpa": 76.37, "mean_coordination": 3.941, "mean_bond_length_angstrom": 1.614, "formation_energy_ev_per_atom": -2.881, "static_dielectric_constant": 4.075, "refractive_index": 1.494, "tauc_gap_ev": 6.934, "bulk_modulus_gpa": 39.59, "shear_modulus_gpa": 32.401, "electronic_dielectric_constant": 2.208, "hse06_gap_between_levels_at_gamma_ev": 6.95, "failures": [], "structure_from_the_learned_potential": {"cubic_cell_side_angstrom": 11.298, "positions_angstrom": {"B": [[4.628, 7.845, 2.844], [3.051, 6.898, 6.789]], "Ge": [[5.229, 5.205, 6.203], [3.947, 2.568, 6.244]], "O": [[8.075, 7.96, 7.649], [10.385, 10.146, 4.266], [4.12, 10.208, 5.009], [4.747, 6.607, 2.271], [9.969, 5.662, 4.729], [1.526, 8.944, 9.225], [10.237, 8.201, 6.352], [10.097, 3.186, 1.26], [4.018, 1.583, 4.825], [4.295, 0.197, 2.697], [9.059, 1.17, 8.293], [4.022, 8.723, 10.157], [2.688, 3.755, 6.066], [11.055, 10.812, 8.422], [10.686, 0.684, 2.214], [2.089, 8.648, 0.442], [10.102, 7.359, 9.153], [9.238, 5.372, 11.008], [5.416, 3.494, 6.439], [3.386, 8.389, 2.953], [6.683, 1.502, 9.462], [2.291, 4.182, 11.265], [7.551, 3.699, 0.762], [3.703, 2.31, 1.155], [2.529, 6.562, 10.073], [2.324, 10.714, 6.746], [9.532, 5.782, 7.277], [1.693, 9.121, 4.734], [9.497, 6.816, 2.475], [10.859, 7.335, 0.328], [3.088, 11.147, 0.462], [3.268, 8.222, 6.593], [0.246, 5.316, 10.038], [4.468, 10.456, 8.214], [10.109, 9.341, 1.803], [5.618, 0.636, 0.497], [7.46, 6.611, 4.129], [9.255, 3.464, 5.945], [0.698, 7.71, 2.73], [5.686, 8.061, 8.412], [2.112, 4.397, 8.566], [5.697, 4.173, 2.554], [7.149, 2.077, 2.785], [8.617, 1.27, 4.799], [5.767, 8.5, 3.297], [8.305, 4.449, 3.117], [2.169, 0.219, 9.167], [4.079, 6.083, 7.191], [3.708, 1.594, 7.639], [10.718, 2.626, 3.892], [1.832, 6.299, 6.669], [6.285, 0.193, 4.406], [1.51, 10.181, 2.348], [0.253, 4.327, 6.551], [9.064, 2.926, 10.113], [6.076, 8.121, 5.836], [6.27, 10.102, 10.033], [1.228, 2.678, 1.948], [0.624, 10.67, 11.019], [8.33, 11.016, 2.747], [3.124, 4.499, 2.489], [9.19, 10.501, 6.609], [6.657, 5.886, 6.94], [8.189, 8.991, 4.661], [10.744, 1.284, 6.3], [4.617, 5.482, 4.579], [8.244, 0.425, 10.859]], "Si": [[8.329, 1.573, 9.648], [6.601, 7.495, 7.237], [10.059, 0.294, 7.409], [9.562, 7.357, 7.608], [7.578, 0.809, 3.67], [10.621, 7.803, 1.854], [5.127, 9.343, 9.184], [1.747, 4.685, 7.001], [1.833, 5.093, 10.009], [4.68, 0.214, 4.25], [9.534, 9.42, 5.469], [6.868, 8.094, 4.429], [10.988, 2.29, 2.31], [4.524, 5.168, 2.982], [1.827, 8.793, 3.162], [3.192, 0.108, 7.938], [0.955, 10.476, 9.429], [1.802, 10.226, 0.761], [10.085, 4.831, 6.119], [2.851, 9.546, 5.764], [9.884, 2.161, 5.217], [2.56, 3.428, 1.39], [4.179, 0.774, 1.206], [7.17, 3.612, 2.322], [9.049, 3.817, 0.16], [8.823, 5.893, 3.613], [2.528, 8.156, 10.263], [10.389, 6.367, 10.425], [9.914, 10.637, 2.751], [6.613, 0.281, 10.589]]}}, "structure_relaxed_by_dft": {"cubic_cell_side_angstrom": 11.277, "positions_angstrom": {"B": [[4.621, 7.84, 2.828], [3.046, 6.883, 6.794]], "Ge": [[5.225, 5.215, 6.188], [3.95, 2.563, 6.219]], "O": [[8.081, 7.963, 7.621], [10.382, 10.127, 4.239], [4.106, 10.183, 5.014], [4.737, 6.601, 2.252], [9.942, 5.654, 4.723], [1.523, 8.935, 9.21], [10.25, 8.188, 6.333], [10.063, 3.187, 1.25], [4.022, 1.577, 4.804], [4.294, 0.173, 2.692], [9.033, 1.16, 8.267], [4.017, 8.688, 10.145], [2.684, 3.743, 6.037], [11.033, 10.792, 8.403], [10.663, 0.689, 2.195], [2.079, 8.625, 0.449], [10.1, 7.358, 9.139], [9.206, 5.376, 10.99], [5.417, 3.497, 6.397], [3.378, 8.381, 2.951], [6.661, 1.497, 9.437], [2.289, 4.174, 11.243], [7.515, 3.694, 0.756], [3.694, 2.304, 1.169], [2.506, 6.545, 10.038], [2.31, 10.702, 6.749], [9.521, 5.775, 7.272], [1.683, 9.09, 4.745], [9.471, 6.804, 2.469], [10.867, 7.3, 0.331], [3.078, 11.12, 0.465], [3.264, 8.209, 6.609], [0.233, 5.284, 10.007], [4.457, 10.446, 8.222], [10.101, 9.317, 1.78], [5.607, 0.645, 0.499], [7.431, 6.587, 4.12], [9.22, 3.454, 5.936], [0.696, 7.685, 2.739], [5.692, 8.061, 8.395], [2.107, 4.364, 8.544], [5.678, 4.164, 2.581], [7.13, 2.06, 2.776], [8.611, 1.251, 4.778], [5.762, 8.495, 3.28], [8.29, 4.428, 3.107], [2.158, 0.24, 9.165], [4.074, 6.061, 7.196], [3.714, 1.6, 7.623], [10.693, 2.634, 3.879], [1.825, 6.281, 6.669], [6.281, 0.169, 4.405], [1.496, 10.163, 2.358], [0.248, 4.302, 6.527], [9.038, 2.931, 10.08], [6.069, 8.123, 5.819], [6.267, 10.08, 10.033], [1.217, 2.682, 1.938], [0.609, 10.652, 11.01], [8.311, 10.977, 2.726], [3.107, 4.497, 2.493], [9.179, 10.479, 6.582], [6.661, 5.889, 6.918], [8.196, 8.956, 4.638], [10.736, 1.286, 6.285], [4.585, 5.518, 4.574], [8.235, 0.44, 10.844]], "Si": [[8.308, 1.577, 9.62], [6.603, 7.499, 7.218], [10.042, 0.294, 7.386], [9.567, 7.354, 7.592], [7.564, 0.79, 3.657], [10.606, 7.776, 1.848], [5.121, 9.326, 9.182], [1.74, 4.662, 6.983], [1.824, 5.069, 9.981], [4.675, 0.198, 4.245], [9.538, 9.398, 5.444], [6.858, 8.082, 4.409], [10.959, 2.295, 2.298], [4.506, 5.173, 2.98], [1.821, 8.774, 3.172], [3.184, 0.12, 7.936], [0.947, 10.465, 9.42], [1.79, 10.203, 0.769], [10.059, 4.818, 6.11], [2.839, 9.526, 5.775], [9.864, 2.157, 5.203], [2.552, 3.426, 1.391], [4.168, 0.767, 1.21], [7.143, 3.597, 2.321], [9.015, 3.818, 0.153], [8.798, 5.877, 3.604], [2.518, 8.135, 10.247], [10.372, 6.352, 10.402], [9.901, 10.615, 2.727], [6.605, 0.285, 10.577]]}}, "run_times": ["melt and quench on the learned potential PET-MAD-S 1.6 (with VASP's single points, to correct its pressure), 6 runs (99 to 101 atoms): 3,677 to 11,070 s each on 4 vCPUs (AMD EPYC, Intel Xeon).", "r²SCAN+rVV10 relaxation in VASP, 6 runs (99 to 101 atoms): 489 to 1,337 s each on 16 vCPUs (AMD EPYC, Intel Xeon).", "r²SCAN response to a field in VASP, 4 runs (101 atoms): 788 to 1,853 s each on 16 vCPUs (AMD EPYC, Intel Xeon).", "r²SCAN response to a field in VASP (again, by damped steps, as the Born charges had missed their sum rule), 2 runs (101 atoms): 1,474 to 2,873 s each on 16 vCPUs (AMD EPYC, Intel Xeon).", "r²SCAN+rVV10 force constants in VASP, 4 runs (101 atoms): 896 to 1,240 s each on 16 vCPUs (AMD EPYC, Intel Xeon).", "r²SCAN+rVV10 elastic constants in VASP, 6 runs (99 to 101 atoms): 1,725 to 2,949 s each on 16 vCPUs (AMD EPYC, Intel Xeon).", "HSE06 levels in VASP, 4 runs (101 atoms): 123 to 200 s each on 16 vCPUs (AMD EPYC).", "r²SCAN optical spectrum in VASP, 4 runs (101 atoms): 361 to 1,042 s each on 16 vCPUs (AMD EPYC, Intel Xeon)."]}